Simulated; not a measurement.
{"material": "amorphous As₃₁Se₅₂Te₁₇", "nominal_atomic_percent": {"As": 31.0, "Se": 52.0, "Te": 17.0}, "how_its_cells_were_made": "A learned potential (a NEP) cooled 6 melts of about 100 atoms (starting temperature 1200 K) at 0.7 K/ps, under 0.3 GPa, and another, PET-MAD, annealed them. VASP, in r²SCAN+rVV10 without spin, then relaxed each glass's atoms and volume at 0 K. The melts were cooled under a load, which was chosen to bring six trial glasses near their measured densities. So fast a quench leaves more disorder than a real glass has, and the composition may really crystallise or unmix.", "cell": "Number 1 of 5. One cell's values scatter about the glass's.", "atoms_in_the_cell": {"As": 30, "Se": 51, "Te": 17}, "structure": {"method": "A learned potential's quench, last relaxed in r²SCAN+rVV10 by our DFT code.", "cubic_cell_side_angstrom": 14.403, "positions_angstrom": {"As": [[4.52, 9.45, 2.77], [0.67, 13.52, 4.41], [0.87, 4.95, 1.65], [2.21, 4.5, 10.44], [3.76, 7.77, 6.15], [10.92, 10.83, 4.97], [8.8, 0.95, 3.66], [6.75, 6.21, 6.32], [4.64, 1.65, 9.42], [10.01, 6.26, 7.07], [0.08, 5.82, 5.06], [3.37, 12.5, 1.81], [9.95, 8.19, 10.11], [1.49, 1.58, 1.9], [1.46, 7.34, 12.54], [3.62, 8.81, 10.34], [3.01, 11.37, 8.25], [10.97, 2.84, 5.97], [14.26, 10.31, 11.79], [12.71, 5.99, 13.28], [0.17, 8.18, 2.33], [8.42, 0.71, 7.04], [11.63, 11.37, 1.69], [9.26, 3.68, 1.45], [3.86, 2.63, 13.64], [7.33, 1.56, 13.41], [8.5, 6.44, 3.69], [4.49, 3.84, 8.12], [9.57, 13.66, 0.44], [11.32, 4.74, 10.7]], "Se": [[11.81, 4.62, 7.37], [2.91, 11.11, 10.64], [11.93, 9.96, 12.34], [1.49, 7.64, 10.11], [5.66, 12.56, 7.85], [3.1, 13.13, 4.2], [2.04, 2.0, 5.94], [3.7, 8.27, 12.68], [12.93, 6.58, 10.95], [10.42, 5.26, 12.93], [1.37, 9.75, 7.49], [7.21, 14.01, 8.81], [5.65, 7.78, 7.75], [5.56, 11.6, 2.35], [8.28, 6.53, 9.73], [4.5, 5.18, 10.14], [6.78, 4.0, 7.46], [12.9, 3.0, 11.32], [7.1, 0.03, 5.17], [0.06, 11.2, 4.18], [1.21, 5.59, 7.21], [1.95, 4.96, 12.77], [10.63, 6.62, 4.77], [4.85, 6.02, 4.84], [10.38, 13.65, 6.79], [8.42, 13.89, 12.71], [5.16, 0.58, 13.58], [0.99, 8.01, 4.62], [12.66, 2.99, 4.24], [0.25, 12.27, 13.2], [6.71, 8.59, 0.2], [4.05, 3.49, 1.53], [9.61, 6.07, 1.59], [9.49, 11.29, 0.47], [4.32, 9.9, 5.11], [0.33, 13.85, 2.05], [7.96, 3.25, 3.44], [7.66, 14.37, 1.77], [11.4, 9.4, 3.07], [10.95, 12.8, 3.54], [2.46, 10.28, 1.67], [13.21, 6.13, 2.27], [13.69, 11.29, 9.68], [11.26, 8.04, 8.05], [2.63, 2.04, 10.64], [1.72, 4.54, 3.84], [1.8, 13.42, 8.04], [1.87, 1.26, 13.95], [2.03, 7.06, 1.18], [8.76, 10.26, 9.47], [14.2, 14.05, 11.73]], "Te": [[7.8, 9.02, 3.24], [0.47, 3.17, 7.54], [12.36, 8.43, 14.29], [8.44, 10.08, 5.64], [12.12, 13.17, 10.57], [11.53, 2.34, 2.04], [13.59, 10.76, 6.51], [9.45, 2.11, 9.81], [5.6, 6.49, 1.09], [7.12, 2.97, 11.12], [3.91, 1.23, 2.94], [11.99, 1.04, 7.65], [6.72, 4.84, 13.62], [10.97, 1.44, 12.02], [7.01, 10.14, 11.28], [3.84, 0.29, 7.11], [7.57, 7.5, 12.26]]}}, "density": {"method": "The volume that VASP's r²SCAN+rVV10 gave after the learned potential's quench.", "known_error": "It was about 4% under the measured density in 32 chalcogenide glasses and films.", "g_per_cm3": 4.69}, "thermal_conductivity": {"method": "Calculated by the harmonic theory of Allen and Feldman, in r²SCAN+rVV10 without spin, by our plane-wave PAW DFT code. That relaxed the cell's atoms again at its volume, to 0.003 eV/Å, and found its force constants by perturbation theory, at 300 eV and Γ. They were interpolated to 4×4×4 wavevectors. The long-ranged forces of the Born charges are left out in this cell, where the filled and empty levels at that k-point, which may be a defect's, lie within 0.5 eV, and the levels there are smeared by 0.05 eV. A mode's diffusivity sums its couplings to the others by the heat flux, and we gave that sum's delta function a Gaussian's standard deviation of 0.36 meV, which is four spacings of the lower half of the modes. The modes have Bose–Einstein statistics, and the structure is frozen at every temperature. Anharmonicity, the long free paths of sound waves, any electrons' heat and a film's interfaces are left out.", "known_error": "It usually reads low, and it failed its check on changes. For about 35 chalcogenide glasses and films at room temperature, it gave a median of about 0.75 of the measured value, and 0.6 to 1.15 for eight in ten. Most bulk selenides read about 0.7, as did Ge₂Sb₂Te₅, the best-measured film, while one laboratory's films and two Te-rich glasses mostly read high. It followed the changes among bulk Ge–Ga–Se glasses, but among like tellurides it did worse than assuming none. Other temperatures are unchecked, and many such glasses soften or crystallise below 600 K.", "at_300_k_w_per_m_k": 0.13, "along_x_y_and_z_at_300_k_w_per_m_k": [0.11, 0.137, 0.143], "by_temperature_w_per_m_k": {"100 K": 0.12, "150 K": 0.126, "200 K": 0.128, "250 K": 0.129, "300 K": 0.13, "400 K": 0.131, "500 K": 0.131, "600 K": 0.131}}, "notes_on_the_results": {"remarks": ["One melt gave no relaxation. The relaxation stalled."]}, "run_times": ["r²SCAN+rVV10 relaxation, perturbation theory and Allen–Feldman sums in our DFT code (98 atoms): 1,181 s on 16 vCPUs (AMD EPYC)."]}